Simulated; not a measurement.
{"formula": "Y6ON5", "space_group": "C2/m", "property": "orbital make-up of the electronic states", "method": {"name": "r²SCAN, with Löwdin's projections of the states", "program": "our DFT code", "known_error": "In our tests on 61 crystals, our DFT code and VASP agreed within 0.05 eV on a centre and 1 point on a share nine times in ten, but another choice of orbitals often changes a share by 10 to 60% of itself, and typically moves a centre by 0.1 eV, or by 0.3 for an early metal's d and 0.7 for a metal's p."}, "notes": ["Our DFT code projects the states on free atoms' orbitals, made orthogonal by Löwdin's method, and our own script averages over energy, so counts and shares are approximate.", "A shell's centre is the mean energy of the middle 80% of its filled states, over all its element's atoms, and its marks are the means around their 10% and 90% points. Its count includes its share of the bonds, so a formally empty shell has one too.", "What a shell has below the lowest energy that is counted, as in the 2s bands of N, O and F, is left out, so its count can be short.", "Energies are from the Fermi level, and states are counted down to −12 eV. A shell may have gaps between its marks, so its centre is a mean and needn't be a level. Weight in a distant band can pull a mark far out, and the centre too.", "Densities of states are of both spins, and are converged to about 5%, except beside narrow peaks and in dips. Those at the Fermi level are averaged over about 0.1 eV, so beside a steep edge they take in its tail.", "The rest of the states lies in shells that aren't named, such as most elements' outer s, or in no orbital, as between the atoms. Most metals' empty p shells aren't projected on, so their neighbours' counts and shares take in part of that weight.", "The d shell of Y is wide enough to take in part of the neighbours' states, so its weight in the filled states and at the Fermi level can be too high."], "structure": {"cell": {"a": 5.969, "b": 10.342, "c": 5.972, "beta": 109.47}, "sites": [["Y", "4i", 0.2538, 0, 0.7458], ["Y", "8j", 0.2469, 0.3309, 0.748], ["O", "2a", 0, 0, 0], ["N", "2d", 0, 0.5, 0.5], ["N", "4g", 0, 0.3331, 0], ["N", "4h", 0, 0.1669, 0.5]], "relaxed_in": "r²SCAN", "starting_structure": "a calculated one from the Alexandria database"}, "values": {"filled_shells": {"Y 4d": {"electrons_per_atom": 1.5, "centre_eV": -3.69, "lower_mark_eV": -5.5, "upper_mark_eV": -1.6}, "O 2p": {"electrons_per_atom": 4.9, "centre_eV": -5.71, "lower_mark_eV": -6.0, "upper_mark_eV": -4.3}, "N 2p": {"electrons_per_atom": 4.2, "centre_eV": -3.5, "lower_mark_eV": -4.6, "upper_mark_eV": -2.6}}, "states_at_the_fermi_level_per_eV_per_atom": 0.13, "mean_states_per_eV_per_atom_in_ranges_from_the_fermi_level": {"−1.5 to 0 eV": 0.056, "−0.3 to 0 eV": 0.11, "0 to 0.3 eV": 0.15, "0 to 1.5 eV": 0.21}, "shares_at_the_fermi_level_percent": {"Y 4d": 85, "N 2p": 12, "O 2p": 2, "the rest": 2}, "states_at_the_fermi_level_per_eV_per_atom_of_its_element": {"Y 4d": 0.22, "O 2p": 0.025, "N 2p": 0.037}}, "ground_state": {"method": "r²SCAN", "program": "our DFT code", "energy_above_hull_meV_per_atom": 0, "magnetic_order": "none"}, "notes_on_the_results": {"notes": ["Within 1.5 eV of the Fermi level the density of states, per eV and atom and averaged over about 0.1 eV, is highest (0.29) at the upper end of that range. Unaveraged, it is under 0.002, as in a gap or a very light band, from about −2.04 to −1.14 eV.", "The remaining notes are on the crystal's structure and ground state.", "The ground state's Fermi level lies about 1.2 eV above a gap of about 0.8 eV, with 1 electron between them for every 12 atoms."]}, "run_times": {"this_property": ["Our DFT code, r²SCAN single point with density of states (12 atoms, 7×7×7 k-mesh, 2,028-point k-mesh for the density of states): 39 s on 16 vCPUs (AMD EPYC)."]}}